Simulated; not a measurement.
{"formula": "SrTeO3", "space_group": "P2_1/c", "property": "vacancy", "of": {"defect": "Sr vacancy", "charge": 0}, "method": {"name": "r²SCAN supercell, relaxed in a fixed cell", "program": "dft", "known_error": "In 25 pure metals the vacancy's energy was 0.3 eV from the measured one on average and up to 1.1 eV off, and five vacancies other than O's in compounds with a gap were 0.2 to 1.1 eV too low; no alloy or metallic compound was checked, and of magnetic compounds only two oxides, whose O vacancies were 0.3 and 0.9 eV too high."}, "notes": ["Only the neutral defect was calculated, though in a crystal with a gap a charged one may cost less.", "The values leave out spin–orbit coupling.", "The remaining notes are on the crystal's structure and ground state.", "The gap in r²SCAN is typically 20 to 30% too narrow, by our tests."], "structure": {"cell": {"a": 6.796, "b": 7.238, "c": 8.716, "beta": 126.73}, "sites": [["Sr", "4e", 0.139, 0.1286, 0.3695], ["Te", "4e", 0.372, 0.6689, 0.6048], ["O", "4e", 0.0881, 0.6839, 0.9799], ["O", "4e", 0.2221, 0.0297, 0.9368], ["O", "4e", 0.394, 0.5899, 0.8189]], "relaxed_in": "r²SCAN", "starting_structure": "a calculated one from the Materials Project"}, "values": {"formation_energy_with_its_atom_put_in_its_element_eV": null, "element_as": null, "change_of_net_moment_muB": null}, "ground_state": {"method": "r²SCAN", "program": "dft", "energy_above_hull_meV_per_atom": 0, "magnetic_order": "none"}, "notes_on_the_results": {"notes": ["Its energy isn't settled. Of the 47 atoms over 5.0 Å away, it moves 5 by more than the 0.5 Å that is allowed. The largest such move is O's 1.16 Å, so the supercell may be too small for it, or the crystal unstable. In a supercell of 80 atoms that repeats every 11.3 Å, the calculation gave 9.42 eV for the vacancy, against fcc Sr (space group Fm-3m, ferromagnetic in r²SCAN, unlike the real metal; the moments lower that metal by about 8 meV per Sr atom). A lone vacancy's energy in this crystal may be very different, so nothing here counts as a value. A learned potential (PET-OMat) gave DFT its first guess. Four further starting structures for DFT had a new bond between two of the vacancy's anions. Those gave no clearly lower form."]}, "run_times": {"this_property": ["The learned potential PET-OMat, relaxations of a supercell with a vacancy (79 atoms, 1 defect position): 1.7 min on 16 vCPUs (AMD EPYC).", "r²SCAN relaxation in a fixed cell, 7 runs (9 k-points): from 74 s (80 atoms, 10 steps) to 2.8 min (79 atoms, 22 steps) on 16 vCPUs, summing to 14 min.", "r²SCAN single point, 14 runs (79 atoms): from 34 s (9 k-points) to 63 s (9 k-points, spin-polarised) on 16 vCPUs (AMD EPYC), summing to 13 min.", "r²SCAN single point, 2 runs (20 atoms): 13 s (36 k-points) and 17 s (48 k-points) on 4 vCPUs (AMD EPYC).", "Together these used 7.5 vCPU-hours.", "Its runs, timed or not, include those on the perfect crystal, but not any shared ones behind its element's energy."]}}